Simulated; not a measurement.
{"property": "segregation of a dopant, solute or vacancy to a planar fault", "host": "Al", "host_structure": "fcc", "fault": "coherent twin boundary on (1 1 1)", "guest": "Y on a site of Al", "series": ["Guests on sites of Al at the coherent twin boundary on (1 1 1) in fcc Al"], "definition": "A segregation energy is that of the cell with the guest at a site, less that with it at the reference, 9.2 Å from the fault's middle. A negative one means that the fault binds the guest.", "method": "r²SCAN in VASP 6.6.1, with plane waves and PAW, in a fixed periodic cell of 192 sites, in which the faults lie 18 Å apart and the guest 9.8 Å from its images. The learned potential PET-MAD, which knows no charge, relaxed 15 starts, with the guest or its neighbours pushed off each site. r²SCAN relaxed every atom, from each ideal site, with no shake to break a start's symmetry. It took the PAW files Al and Y_sv, and our own optimiser moved the atoms. Any Bader charges are critic2's, on VASP's grid, and any moments are within the PAW spheres. The plane waves had a cutoff of 350 eV, with Gaussian smearing of 0.2 eV, and energies are taken to zero width. It was relaxed on 4×4×1 k-points, and its energy is on 10×10×2. Each final structure was run with and without spin, on the coarser mesh, and the lower state kept. PBEsol and RPBE repeated the main sites as single points on r²SCAN's structures, at 350 and 350 eV. The structures were scaled by 1.007 for PBEsol and 1.018 for RPBE, which brings the pure host to that functional's own volume. There is no spin–orbit coupling, and no vibration or temperature. Neighbours are listed out to 3.44 Å, or to 1.22 times the nearest one's distance if that is more. The clean fault's and the perfect crystal's values are from smaller cells, with their own meshes and cutoffs.", "known_errors": "No segregation energy has been checked directly. The changes that they imply in an intrinsic fault's energy missed their check against four measured alloys of Cu and Ag, with 5 to 10% of solute: all fell, as measured, but the median error was 75% (8 mJ/m²), and the three of Cu fell too far. Wider or longer cells, or denser k-meshes, moved the energies of ten substitutional solutes in nonmagnetic elemental metals by 0.005 eV (5%) on average, and at most by 0.02. Larger cells weren't tried in compounds. A search with three times the starts and no symmetry changed one of 13 cases drawn at random, none of them an interstitial, by over 0.01 eV. That was Ni in TiN, by 0.06, which can leave its site in several directions. A metal's expansion is an estimate, corrected by the finer mesh's stress and a guessed stiffness, and can differ by 0.05 Å from its relaxed structure's. Any checks and tests that are quoted were made in another program, our DFT code, on like cells. On six nonmagnetic solutes in metals, the two programs' segregation energies differed on average by 0.005 eV (6%) in r²SCAN, and 0.006 (9%) in PBEsol and RPBE.", "doubts": ["Some of these results are doubtful; see the notes after them."], "segregation_energy_on_the_site_nearest_the_fault's_middle_eV": {"r2SCAN": -0.069, "PBEsol": -0.065, "RPBE": -0.07}, "agreement": "The methods agree on the sign. They span 0.005, or 7% of their mean size.", "lowest_site_near_the_fault": {"height_ang": -2.32, "segregation_energy_eV": {"r2SCAN": -0.14, "PBEsol": -0.095, "RPBE": -0.093}}, "sites": [{"height_ang": 0.0, "segregation_energy_eV": {"r2SCAN": -0.069, "PBEsol": -0.065, "RPBE": -0.07}, "r2SCAN": {"without_the_guest": {"stacking": "hexagonal", "neighbours_ang": "6 Al at 2.821, 6 Al at 2.838"}, "neighbours_ang": "6 Al at 2.922, 6 Al at 2.952", "move_off_the_site_ang": 0.0, "bader_charge_e": 1.2, "segregation_on_the_coarser_mesh_eV": -0.127}}, {"height_ang": -2.32, "segregation_energy_eV": {"r2SCAN": -0.14, "PBEsol": -0.095, "RPBE": -0.093}, "r2SCAN": {"without_the_guest": {"stacking": "cubic", "neighbours_ang": "9 Al at 2.820, 3 Al at 2.838"}, "neighbours_ang": "3 Al at 2.911, 6 Al at 2.925, 3 Al at 2.980", "move_off_the_site_ang": 0.1, "bader_charge_e": 1.2, "segregation_on_the_coarser_mesh_eV": -0.233}}, {"height_ang": -4.62, "segregation_energy_eV": {"r2SCAN": 0.069}, "r2SCAN": {"without_the_guest": {"stacking": "cubic", "neighbours_ang": "9 Al at 2.820, 3 Al at 2.824"}, "neighbours_ang": "6 Al at 2.919, 3 Al at 2.935, 3 Al at 2.942", "move_off_the_site_ang": 0.01, "bader_charge_e": 1.2, "segregation_on_the_coarser_mesh_eV": -0.006}}, {"height_ang": -6.93, "segregation_energy_eV": {"r2SCAN": 0.051}, "r2SCAN": {"without_the_guest": {"stacking": "cubic", "neighbours_ang": "12 Al at 2.822"}, "neighbours_ang": "6 Al at 2.919, 6 Al at 2.939", "move_off_the_site_ang": 0.0, "bader_charge_e": 1.1, "segregation_on_the_coarser_mesh_eV": -0.025}}, {"height_ang": -9.24, "role": "the reference", "stands_at_eV": 0.0, "r2SCAN": {"without_the_guest": {"stacking": "cubic", "neighbours_ang": "12 Al at 2.821"}, "neighbours_ang": "6 Al at 2.919, 6 Al at 2.936", "move_off_the_site_ang": 0.0, "bader_charge_e": 1.1}}], "change_in_the_fault's_energy_for_each_percent_of_those_sites_mJ_per_m2": {"about": "It's an estimate for dilute guests spread at random, with no segregation. One part sums the energies on the 5 atomic planes of Al nearest the fault, and is uncertain by about 5.9, from the reference alone. The other is from the clean fault's energies in our DFT code under biaxial strains of ±2%, as each per cent changes the lattice by +0.379%, taken as alike along all axes.", "r2SCAN": -4.6, "its_parts": {"from_the_sites": -4.9, "from_the_lattice": 0.3}}, "relaxation_volume_at_the_reference_from_the_cell's_pressure_r2SCAN_ang3": 18.1, "clean_fault_r2SCAN": {"energy_mJ_per_m2": 64.7, "expansion_along_the_normal_ang": 0.02, "volume_for_each_site_ang3": 15.91}, "perfect_crystal_r2SCAN": {"space_group": "Fm-3m (225)", "unstrained_cell_to_which_the_indices_refer": {"a_ang": 3.989, "b_ang": 3.989, "c_ang": 3.989, "alpha": 90.0, "beta": 90.0, "gamma": 90.0}, "bulk_modulus_at_fixed_shape_and_sites_GPa": 93}, "structures_r2SCAN": {"about": "The atoms are those nearest the guest, in Å from it, with z along the fault's normal.", "cell_ang": [[8.462, -4.885, 0.0], [0.0, 9.771, 0.0], [0.0, 0.0, 36.941]], "at_a_height_of_0.0_ang": ["Y 0.000 0.000 0.000", "Al 1.484 2.517 0.000", "Al 2.922 0.027 0.000", "Al -1.437 -2.544 0.000", "Al 1.437 -2.544 0.000", "Al -2.922 0.027 0.000", "Al -1.484 2.517 0.000", "Al -1.451 0.838 -2.431", "Al -1.451 0.838 2.431", "Al 0.000 -1.676 -2.431", "Al 0.000 -1.676 2.431", "Al 1.451 0.838 -2.431", "Al 1.451 0.838 2.431", "Al -2.804 -1.619 -2.331", "Al -2.804 -1.619 2.331", "Al 2.804 -1.619 -2.331", "Al 2.804 -1.619 2.331", "Al 0.000 3.238 -2.331", "Al 0.000 3.238 2.331", "Al -4.208 -2.429 0.000", "Al 0.000 4.859 0.000", "Al 4.208 -2.429 0.000", "Al -2.838 3.269 -2.362", "Al -2.838 3.269 2.362", "Al 1.412 -4.092 -2.362", "Al 1.412 -4.092 2.362", "Al -1.422 -0.821 -4.681", "Al -1.422 -0.821 4.681", "Al 0.000 1.641 -4.681", "Al 0.000 1.641 4.681"], "at_the_reference": ["Y 0.000 0.000 0.000", "Al 1.459 2.528 0.000", "Al 2.919 0.000 0.000", "Al -1.459 -2.528 0.000", "Al 1.459 -2.528 0.000", "Al -2.919 0.000 0.000", "Al -1.459 2.528 0.000", "Al 1.455 0.840 -2.408", "Al -1.455 -0.840 2.408", "Al 1.455 -0.840 2.408", "Al 0.000 -1.680 -2.408", "Al 0.000 1.680 2.408", "Al -1.455 0.840 -2.408", "Al 2.813 1.624 2.327", "Al -2.813 -1.624 -2.327", "Al 0.000 -3.248 2.327", "Al 2.813 -1.624 -2.327", "Al -2.813 1.624 2.327", "Al 0.000 3.248 -2.327", "Al 0.000 -4.885 0.000", "Al -4.231 2.443 0.000", "Al 2.832 -3.270 2.346", "Al 1.415 -4.087 -2.346", "Al -1.415 4.087 2.346", "Al -2.832 3.270 -2.346", "Al 1.422 0.821 4.670", "Al -1.422 -0.821 -4.670", "Al 0.000 -1.642 4.670", "Al 1.422 -0.821 -4.670", "Al -1.422 0.821 4.670"]}, "notes_on_the_results": {"doubts": ["The two farthest sites differ by 0.051 eV, or 36% of the largest energy near the fault, so the reference is that uncertain."]}, "run_times": ["r²SCAN relaxation of the perfect crystal, in VASP (1 atoms): 258 s on 16 vCPUs (AMD EPYC).", "r²SCAN relaxation of a fault, with single points of it and of the perfect crystal, in VASP (16 atoms): 1,008 s on 32 vCPUs (AMD EPYC).", "a search of a guest's sites and forms on the learned potential PET-MAD (192 atoms): 90 s on 16 vCPUs (AMD EPYC).", "r²SCAN runs of the wide cell without a guest, in VASP, 2 runs (192 atoms): 2,927 to 6,340 s each on 32 vCPUs (AMD EPYC).", "r²SCAN relaxation and single point of a guest at one site, in VASP, 5 runs (192 atoms): 5,727 to 16,374 s each on 32 vCPUs (AMD EPYC, Intel Xeon).", "PBEsol search for the perfect crystal's volume, in VASP (1 atoms): 50 s on 16 vCPUs (AMD EPYC).", "PBEsol single points on r²SCAN's structures, in VASP, 3 runs (192 atoms): 3,022 to 5,850 s each on 32 vCPUs (AMD EPYC, Intel Xeon).", "RPBE search for the perfect crystal's volume, in VASP (1 atoms): 55 s on 16 vCPUs (AMD EPYC).", "RPBE single points on r²SCAN's structures, in VASP, 3 runs (192 atoms): 1,843 to 3,902 s each on 32 vCPUs (AMD EPYC, Intel Xeon)."]}